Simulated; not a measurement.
{"formula": "Ca2Zn7F18", "space_group": "P-1", "property": "spin–orbit splittings at the band edges", "method": {"name": "r²SCAN with spin–orbit coupling", "program": "dft", "known_error": "In our tests on 11 semiconductors with no atom heavier than tellurium, r²SCAN's split-off energies were typically 5% under the measured ones (in Carrier and Wei, arXiv:cond-mat/0403409), while its gaps are usually too narrow, and its spin splittings have had only one test against measurement (Sakano et al., arXiv:1205.3005)."}, "notes": ["The bands, and so the gap, were made self-consistent with spin–orbit coupling, with no atom moved.", "The crystal has an inversion, which with time reversal keeps every level twofold, so no band's spins are split.", "Coordinates of k are in the reciprocal axes of the conventional cell.", "The remaining notes are on the crystal's structure and ground state.", "The gap of a halide in r²SCAN is typically 25 to 35% too narrow, by our tests."], "structure": {"cell": {"a": 6.643, "b": 7.16, "c": 7.447, "alpha": 92.78, "beta": 96.27, "gamma": 112.72}, "sites": [["Ca", "2i", 0.3408, 0.7614, 0.1357], ["Zn", "1a", 0, 0, 0], ["Zn", "2i", 0.1992, 0.3765, 0.7249], ["Zn", "2i", 0.205, 0.8619, 0.6663], ["Zn", "2i", 0.3818, 0.2947, 0.3711], ["F", "2i", 0.027, 0.2653, 0.9229], ["F", "2i", 0.0754, 0.1341, 0.2616], ["F", "2i", 0.105, 0.7522, 0.4151], ["F", "2i", 0.2019, 0.6428, 0.8272], ["F", "2i", 0.3042, 0.165, 0.619], ["F", "2i", 0.3114, 0.5161, 0.503], ["F", "2i", 0.3123, 0.0368, 0.951], ["F", "2i", 0.4597, 0.4955, 0.1791], ["F", "2i", 0.4712, 0.0694, 0.3131]], "relaxed_in": "r²SCAN", "starting_structure": "a guess, made by putting other elements into another crystal's structure, and relaxing or resizing it with learned potentials"}, "values": {"r²SCAN_gap_without_the_coupling_eV": 4.9, "r²SCAN_gap_with_the_coupling_eV": 4.89, "valence_top_at": "near k = (0.48, 0, −0.04)", "conduction_bottom_at": "Γ", "valence_spin_splitting_meV": 0, "valence_spin_splitting_coefficient_α_eV_Å": 0, "conduction_spin_splitting_meV": 0, "conduction_spin_splitting_coefficient_α_eV_Å": 0}, "ground_state": {"method": "r²SCAN", "program": "dft", "energy_above_hull_meV_per_atom": 61, "magnetic_order": "none"}, "notes_on_the_results": {"notes": ["Without the coupling, neither edge is a threefold level that lies clear of the other bands, so no split-off energy is given."]}, "run_times": {"this_property": ["r²SCAN+SOC single point with band energies (27 atoms, 36 k-points, with a search for the band edges over many further k-points): 26 s on 16 vCPUs (AMD EPYC)."]}}